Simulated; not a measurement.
{"formula": "Y5Co2Ag", "space_group": "I4/mcm", "property": "Bader charges", "method": {"name": "r²SCAN, with Bader's analysis of the density", "program": "our DFT code", "known_error": "In our tests on over 100 crystals, our DFT code's and VASP's mean charges of an element differed by 0.01 e in the median, and by about 0.3 e at most, in perchlorates, where our DFT code's match a calculation with all the electrons."}, "notes": ["A Bader charge is not an oxidation state: in a salt it's usually smaller, and in an alloy it also counts how the atoms share the space.", "Our own script averages the atoms' charges, and gives any maximum of the density on a bond between two like atoms of a non-metal or metalloid to those atoms.", "Electrons between the atoms, as in an electride, count as an atom's unless the density has a maximum there.", "The remaining notes are on the crystal's structure and ground state.", "r²SCAN puts the magnetic metals Cr, Fe and Co too low in energy beside many of their compounds, so one that has been made can seem unstable, most of all where that element is among its competing phases.", "r²SCAN can give a metal moments that are too large, or that the real one lacks, and can choose the wrong order."], "structure": {"cell": {"a": 7.684, "c": 13.015}, "sites": [["Y", "4c", 0, 0, 0], ["Y", "16l", 0.1585, 0.6585, 0.1355], ["Co", "8h", 0.3644, 0.8644, 0], ["Ag", "4a", 0, 0, 0.25]], "relaxed_in": "r²SCAN", "starting_structure": "a calculated one from the Alexandria database"}, "values": {"mean_charges_e": {"Y": 1.27, "Co": -2.18, "Ag": -1.98}, "mean_basin_volumes_Å3": {"Y": 19.5, "Co": 28.7, "Ag": 36.8}, "electrons_outside_the_atoms_per_formula_unit": 0.03}, "ground_state": {"method": "r²SCAN", "program": "our DFT code", "energy_above_hull_meV_per_atom": 43, "magnetic_order": "ferrimagnetic"}, "notes_on_the_results": {"notes": ["The density has maxima away from the nuclei, whose 0.03 electrons per formula unit belong to no atom."]}, "run_times": {"this_property": ["Our DFT code, r²SCAN single point with Bader charges (16 atoms, 256 k-points, spin-polarised): 73 s on 16 vCPUs (AMD EPYC)."]}}